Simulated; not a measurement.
{"material": "amorphous Hf₄₅Mg₃₉Zr₁₆ oxynitride with 7% N", "nominal_atomic_percent": {"Hf": 17.61, "Mg": 15.26, "N": 4.26, "O": 56.61, "Zr": 6.26}, "how_its_cells_were_made": "The learned potential PET-MAD-S 1.6 cooled 6 melts of about 98 atoms (starting temperature 4100 to 4400 K) at 91 to 830 K/ps, with its pressure corrected to DFT's, to 45% of their starting temperature, and then to 300 K in a few ps. VASP, in r²SCAN+rVV10 without spin, then relaxed each glass's atoms and volume at 0 K. Springs kept the hot anions from pairing. So fast a quench leaves more disorder than a real glass has, and the composition may really crystallise or unmix.", "cell": "Number 3 of 6. One cell's values scatter about the glass's.", "atoms_in_the_cell": {"Hf": 18, "Mg": 15, "N": 4, "O": 57, "Zr": 6}, "structure": {"method": "A learned potential's quench, last relaxed in r²SCAN+rVV10 by our DFT code.", "cubic_cell_side_angstrom": 10.734, "positions_angstrom": {"Hf": [[9.51, 4.18, 4.24], [6.9, 5.55, 5.67], [5.99, 0.49, 4.6], [1.28, 9.26, 6.48], [8.38, 8.04, 7.39], [7.71, 10.67, 9.21], [8.19, 2.0, 6.11], [10.68, 9.25, 9.48], [4.61, 3.25, 5.41], [10.3, 1.72, 8.72], [2.55, 10.72, 1.07], [7.68, 5.81, 2.14], [5.92, 2.68, 8.31], [9.64, 7.73, 4.59], [9.14, 2.4, 1.53], [2.74, 1.0, 8.02], [8.36, 9.91, 1.72], [0.15, 4.83, 0.47]], "Mg": [[0.55, 6.47, 8.02], [5.12, 9.19, 7.15], [2.51, 0.73, 4.1], [3.86, 6.55, 6.38], [3.18, 2.77, 0.15], [4.67, 5.74, 3.41], [6.25, 8.18, 4.08], [8.49, 7.33, 10.48], [0.99, 2.68, 6.04], [6.01, 4.01, 0.7], [10.03, 0.58, 4.26], [3.23, 8.44, 9.11], [3.45, 8.71, 4.07], [2.72, 5.92, 0.14], [1.59, 6.0, 5.01]], "N": [[8.41, 5.92, 4.04], [5.03, 4.55, 7.11], [6.03, 1.94, 6.28], [10.5, 3.87, 2.35]], "O": [[8.11, 1.78, 8.26], [2.09, 9.66, 2.9], [9.27, 9.76, 8.01], [6.53, 4.1, 9.53], [2.91, 2.72, 6.46], [5.68, 5.69, 1.71], [4.58, 7.8, 2.83], [1.08, 6.64, 0.99], [10.57, 9.6, 5.22], [4.52, 7.44, 7.94], [10.03, 3.02, 10.47], [3.86, 7.47, 10.66], [5.33, 6.73, 5.09], [7.66, 3.77, 1.79], [8.82, 2.34, 4.07], [0.56, 7.03, 3.65], [8.28, 4.04, 6.02], [9.65, 7.41, 8.96], [7.26, 7.92, 2.24], [9.68, 0.29, 10.03], [2.39, 0.08, 6.01], [1.41, 9.32, 0.25], [7.76, 1.14, 0.67], [2.43, 1.68, 2.13], [4.35, 1.58, 4.15], [6.63, 6.91, 10.33], [9.6, 8.9, 2.98], [6.57, 10.65, 2.7], [9.16, 5.89, 0.81], [3.92, 4.93, 9.71], [7.01, 9.53, 0.12], [4.4, 10.01, 0.94], [5.11, 9.55, 5.12], [7.24, 6.34, 7.57], [7.93, 0.25, 5.15], [6.85, 9.27, 8.0], [1.22, 5.22, 9.43], [3.06, 4.69, 4.04], [0.97, 1.86, 4.24], [7.77, 8.01, 5.45], [1.41, 8.25, 8.34], [1.24, 2.75, 8.26], [10.12, 1.79, 6.66], [0.89, 0.06, 8.24], [10.29, 7.27, 6.44], [4.91, 2.48, 0.97], [2.41, 1.08, 10.17], [9.66, 8.72, 0.53], [0.55, 4.34, 5.03], [5.95, 0.95, 9.47], [2.12, 4.17, 1.07], [3.77, 10.09, 8.24], [5.9, 4.34, 4.32], [2.51, 7.9, 5.55], [3.97, 2.5, 8.81], [9.73, 0.6, 2.27], [2.15, 5.64, 6.9]], "Zr": [[5.61, 5.92, 8.86], [5.79, 0.77, 0.81], [2.78, 4.21, 8.14], [1.68, 3.41, 3.03], [0.59, 8.27, 1.97], [5.43, 8.0, 0.98]]}}, "density": {"method": "The volume that VASP's r²SCAN+rVV10 gave after the learned potential's quench.", "known_error": "It was 4% from the measured density (root mean square) in 45 oxide glasses and dense films.", "g_per_cm3": 6.84}, "thermal_conductivity": {"method": "Calculated by the harmonic theory of Allen and Feldman, in r²SCAN+rVV10 without spin, by our plane-wave PAW DFT code. That relaxed the cell's atoms again at its volume, to 0.003 eV/Å, and found its force constants by perturbation theory, at 500 eV and Γ. They were interpolated to 4×4×4 wavevectors, with the long-ranged forces of the Born charges. A mode's diffusivity sums its couplings to the others by the heat flux, and we gave that sum's delta function a Gaussian's standard deviation of 1.2 meV, which is four spacings of the lower half of the modes. The modes have Bose–Einstein statistics, and the structure is frozen at every temperature. Anharmonicity, the long free paths of sound waves, any electrons' heat and a film's interfaces are left out.", "known_error": "It usually reads low, and it failed its check on films. For about 55 bulk oxide glasses at room temperature, it gave a median 0.8 of the measured value, and 0.65 to 1.1 for eight in ten. About a quarter of those were measured as diffusivities, which we multiplied by our own heat capacities. For 19 oxide and nitride films the median was 0.8 too, but that range was 0.5 to 1.6, and it predicted the changes between one laboratory's films no better than assuming none. In–Zn and In–Ga–Zn oxides read 0.45 to 0.75, and no oxide of Hf or Zr could be checked. Other temperatures are nearly unchecked, and the cold values can be much lower still, as Si₃N₄'s was at 100 K.", "at_300_k_w_per_m_k": 0.844, "along_x_y_and_z_at_300_k_w_per_m_k": [0.793, 0.859, 0.88], "by_temperature_w_per_m_k": {"100 K": 0.397, "150 K": 0.565, "200 K": 0.691, "250 K": 0.78, "300 K": 0.844, "400 K": 0.923, "500 K": 0.967, "600 K": 0.993}}, "dielectric_response": {"method": "Perturbation theory in r²SCAN+rVV10 by our DFT code, on a shifted 2×2×2 mesh, with the ions' part from the harmonic modes at Γ. One soft mode can dominate that part in a cell.", "known_error": "These weren't themselves checked against measurements. In 356 oxide cells both constants were a median 2% above those of a method in VASP, whose static constant erred by about 25% against measured oxides. That one was 1.6 to 1.8 times too high for five of nine films with much La or Zr, and only 0.4 to 0.6 of the four highest measured constants, those of Nb₂O₅, SrTa₂O₆, LaLuO₃ and a bismuth borate.", "electronic_dielectric_constant": 4.04, "static_dielectric_constant": 23.0, "mean_born_charges_e": {"Hf": 4.62, "Mg": 2.17, "N": -2.95, "O": -2.33, "Zr": 4.81}}, "notes_on_the_results": {"remarks": ["1 of the 6 melts showed Bragg peaks at first, and ended amorphous only when cooled again, faster."]}, "run_times": ["r²SCAN+rVV10 relaxation, perturbation theory with a field and Allen–Feldman sums in our DFT code (100 atoms): 689 s on 16 vCPUs (AMD EPYC)."]}